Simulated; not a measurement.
{"formula": "Rb3K3MgBr8", "space_group": "R-3m", "property": "spin–orbit splittings at the band edges", "method": {"name": "r²SCAN with spin–orbit coupling", "program": "dft", "known_error": "In our tests on 11 semiconductors with no atom heavier than tellurium, r²SCAN's split-off energies were typically 5% under the measured ones (in Carrier and Wei, arXiv:cond-mat/0403409), while its gaps are usually too narrow, and its spin splittings have had only one test against measurement (Sakano et al., arXiv:1205.3005)."}, "notes": ["The bands, and so the gap, were made self-consistent with spin–orbit coupling, with no atom moved.", "The crystal has an inversion, which with time reversal keeps every level twofold, so no band's spins are split.", "The remaining notes are on the crystal's structure and ground state.", "The gap of a halide in r²SCAN+rVV10 is typically 25 to 35% too narrow, by our tests."], "structure": {"cell": {"a": 9.425, "c": 22.335}, "sites": [["Rb", "9d", 0.5, 0, 0.5], ["K", "9e", 0.5, 0, 0], ["Mg", "3b", 0, 0, 0.5], ["Br", "6c", 0, 0, 0.2547], ["Br", "18h", 0.1359, 0.8641, 0.5715]], "relaxed_in": "r²SCAN+rVV10", "starting_structure": "a calculated one from the Alexandria database"}, "values": {"r²SCAN_gap_without_the_coupling_eV": 4.8, "r²SCAN_gap_with_the_coupling_eV": 4.68, "valence_top_at": "Γ", "conduction_bottom_at": "Γ", "valence_spin_splitting_meV": 0, "valence_spin_splitting_coefficient_α_eV_Å": 0, "conduction_spin_splitting_meV": 0, "conduction_spin_splitting_coefficient_α_eV_Å": 0}, "ground_state": {"method": "r²SCAN+rVV10", "program": "dft", "energy_above_hull_meV_per_atom": 33, "magnetic_order": "none"}, "notes_on_the_results": {"notes": ["Without the coupling, neither edge is a threefold level that lies clear of the other bands, so no split-off energy is given."]}, "run_times": {"this_property": ["r²SCAN single point, 2 runs (15 atoms): 13 s (4×4×4 k-mesh) and 14 s (16 k-points) on 4 vCPUs (Intel Xeon).", "r²SCAN single point with band energies (15 atoms, 16 k-points, bands at 30 k-points): 11 s on 16 vCPUs (Intel Xeon).", "r²SCAN single point with band energies (15 atoms, 16 k-points, bands at 20 k-points): 24 s on 4 vCPUs (Intel Xeon).", "r²SCAN+SOC single point with band energies (15 atoms, 16 k-points, with a search for the band edges over many further k-points): 22 s on 16 vCPUs (Intel Xeon).", "Together these used 12 vCPU-minutes."]}}